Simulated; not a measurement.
{"formula": "ThRhSb", "space_group": "F-43m", "property": "surface energy and band edges", "of": {"face": "(1 0 0)", "termination": "half a plane of Rh, with ThSb at 1.67 Å beneath it as cut"}, "method": {"name": "r²SCAN+rVV10 on a slab, with HSE06 for the band edges that are marked so", "program": "dft", "known_error": "In our tests on ten faces, ionisation energies were on average 0.4 eV off in HSE06 and 0.8 in r²SCAN, and up to 1.1 and 1.7 too low (MgO), and seven faces' affinities 0.3 and 0.4 eV off on average, and up to 0.9 and 1.2; the surface energy is untested."}, "notes": ["The band edges are the crystal's own, and leave out the face's states in the gap.", "The cut leaves half of one plane on each side, and a face that ends in a whole plane can have very different values.", "The cut breaks 9.0 Rh–Sb (2.89 Å), 9.0 Th–Rh (2.89 Å) and 9.0 Th–Sb (3.34 Å) bonds per nm², for the two new faces together.", "The slab is bare and stoichiometric. A learned potential (PET-OMat) chose its cut and starting positions, from which r²SCAN+rVV10 relaxed it, with its middle held. A reconstruction may have been missed.", "The values leave out spin–orbit coupling.", "The remaining notes are on the crystal's structure and ground state.", "Without spin–orbit coupling, a narrow gap in r²SCAN+rVV10 of a compound of Sb, Te, Hg or Tl can be too wide as well as too narrow."], "values": {"surface_energy_J_per_m2": 1.33, "ionisation_energy_eV": 4.03, "electron_affinity_eV": 3.13, "ionisation_energy_hse06_eV": 4.08, "electron_affinity_hse06_eV": 2.89, "gap_at_face_eV": 0.18, "filled_surface_states_above_valence_top_eV": 0.42, "empty_surface_states_below_conduction_bottom_eV": 0.3, "tensile_surface_stress_averaged_over_directions_N_per_m": 0.5, "outer_atoms_move_out_from_slab_middle_A": {"Rh": -0.61}}, "structure": {"cell": {"a": 6.679}, "sites": [["Th", "4a", 0, 0, 0], ["Rh", "4c", 0.25, 0.25, 0.25], ["Sb", "4b", 0.5, 0.5, 0.5]], "relaxed_in": "r²SCAN+rVV10", "starting_structure": "a calculated one from the Materials Project", "slab": {"atoms": 42, "thickness_A": 23.4, "surface_cell": {"a": 6.68, "b": 6.68, "gamma": 90.0}}}, "ground_state": {"method": "r²SCAN+rVV10", "program": "dft", "energy_above_hull_meV_per_atom": 0, "magnetic_order": "none"}, "notes_on_the_results": {"notes": ["The band edges in HSE06 rest on its gap for the crystal, of 1.19 eV. In our tests on eight semiconductors of Ru or Ir, HSE06's gaps were 0.3 eV wider than measured on average, and r²SCAN's were the nearer in six.", "Another cut of this face gives 1.45 J/m², as the mean of its two sides."]}, "run_times": {"this_property": ["The learned potential PET-OMat, first guess at the structure, which DFT may not use (3 atoms): 7 s on 4 vCPUs (AMD EPYC).", "The learned potential PET-OMat, screening and relaxations of candidate slabs, 3 runs (at most 128 atoms): from 20 s (1 face) to 84 s (8 faces) on 16 vCPUs (AMD EPYC), summing to 2.3 min.", "r²SCAN+rVV10 relaxation in a fixed cell, 10 runs (cell with vacuum): from 14 s (12 atoms, 25 k-points, 5 steps) to 56 s (21 atoms, 64 k-points, 5 steps) on 16 vCPUs (AMD EPYC), summing to 5.2 min.", "r²SCAN+rVV10 single point, 14 runs: from 16 s (12 atoms, 144 k-points, cell with vacuum) to 1.9 min (36 atoms, 84 k-points, cell with vacuum) on 16 vCPUs, summing to 9.3 min.", "r²SCAN+rVV10 single point, 12 runs: from 9 s (3 atoms, 450 k-points) to 42 s (3 atoms, 2,448 k-points) on 4 vCPUs (AMD EPYC), summing to 4.7 min.", "r²SCAN+rVV10 single point with band energies, 2 runs (cell with vacuum): 55 s (30 atoms, 30 k-points, bands at 22 k-points) and 65 s (42 atoms, 25 k-points, bands at 16 k-points) on 16 vCPUs (AMD EPYC).", "r²SCAN+rVV10 single point with band energies (3 atoms, 6×6×6 k-mesh, bands at 1 k-point): 5 s on 4 vCPUs (AMD EPYC).", "HSE06 single point with band energies (3 atoms, 6×6×6 k-mesh, bands at 3 k-points): 14 s on 16 vCPUs (AMD EPYC).", "HSE06 single point, 4 runs (cell with vacuum): from 31 s (12 atoms, 25 k-points) to 1.8 min (30 atoms, 9 k-points) on 16 vCPUs (AMD EPYC), summing to 4.2 min.", "Together these used 6.5 vCPU-hours.", "These runs were for 5 cuts of its faces together."]}}